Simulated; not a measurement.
{"formula": "Mg3(BO3)F3", "space_group": "P6_3/m", "property": "orbital make-up of the electronic states", "method": {"name": "r²SCAN, with Löwdin's projections of the states", "program": "our DFT code", "known_error": "In our tests on 61 crystals, our DFT code and VASP agreed within 0.05 eV on a centre and 1 point on a share nine times in ten, but another choice of orbitals often changes a share by 10 to 60% of itself, and typically moves a centre by 0.1 eV, or by 0.3 for an early metal's d and 0.7 for a metal's p."}, "notes": ["Our DFT code projects the states on free atoms' orbitals, made orthogonal by Löwdin's method, and our own script averages over energy, so counts and shares are approximate.", "A shell's centre is the mean energy of the middle 80% of its filled states, over all its element's atoms, and its marks are the means around their 10% and 90% points. Its count includes its share of the bonds, so a formally empty shell has one too.", "What a shell has below the lowest energy that is counted, as in the 2s bands of N, O and F, is left out, so its count can be short.", "Energies are from the valence-band top, and states are counted down to −12 eV. A shell may have gaps between its marks, so its centre is a mean and needn't be a level. Weight in a distant band can pull a mark far out, and the centre too.", "The shares of the highest filled and the lowest empty state are means over any states that are degenerate with them. Those within 0.3 eV can differ, since a flatter band nearby can outweigh that state.", "The remaining notes are on the crystal's structure and ground state.", "The gap in r²SCAN is typically 20 to 30% too narrow, by our tests."], "caution": "Some of these results are doubtful; see the notes after them.", "structure": {"cell": {"a": 8.806, "c": 3.088}, "sites": [["Mg", "6h", 0.367, 0.0299, 0.25], ["B", "2c", "1/3", "2/3", 0.25], ["O", "6h", 0.1545, 0.6042, 0.25], ["F", "6h", 0.3, 0.2101, 0.25]], "relaxed_in": "r²SCAN", "starting_structure": "a calculated one from the Materials Project"}, "values": {"filled_shells": {"B 2p": {"electrons_per_atom": 1.0, "centre_eV": -3.82, "lower_mark_eV": -5.0, "upper_mark_eV": -2.2}, "O 2p": {"electrons_per_atom": 5.2, "centre_eV": -2.14, "lower_mark_eV": -5.2, "upper_mark_eV": -0.2}, "F 2p": {"electrons_per_atom": 5.8, "centre_eV": -3.26, "lower_mark_eV": -4.5, "upper_mark_eV": -2.1}}, "shares_within_0.3_eV_of_the_valence_band_top_percent": {"O 2p": 95, "F 2p": 3, "the rest": 2}, "shares_within_0.3_eV_of_the_conduction_band_bottom_percent": {"O 2p": 1, "F 2p": 1, "the rest": 98}, "shares_of_the_highest_filled_state_percent": {"O 2p": 91, "F 2p": 6, "the rest": 3}, "shares_of_the_lowest_empty_state_percent": {"the rest": 100}}, "ground_state": {"method": "r²SCAN", "program": "our DFT code", "energy_above_hull_meV_per_atom": 0, "magnetic_order": "none"}, "notes_on_the_results": {"notes": ["The rest of the states lies in shells that aren't named, such as most elements' outer s, or in no orbital, as between the atoms. At the conduction-band bottom it is so large that the named shells are a poor description. Most metals' empty p shells aren't projected on, so their neighbours' counts and shares take in part of that weight."]}, "run_times": {"this_property": ["Our DFT code, r²SCAN single point with density of states (20 atoms, 128 k-points, 1,152-point k-mesh for the density of states): 14 s on 16 vCPUs (AMD EPYC)."]}}